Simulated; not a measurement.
{"formula": "GaMo4S8", "space_group": "R3m", "property": "Bader charges", "method": {"name": "r²SCAN, with Bader's analysis of the density", "program": "our DFT code", "known_error": "In our tests on over 100 crystals, our DFT code's and VASP's mean charges of an element differed by 0.01 e in the median, and by about 0.3 e at most, in perchlorates, where our DFT code's match a calculation with all the electrons."}, "notes": ["Sites are numbered by element in the order of the structure's list, and are given only where an element's atoms differ by 0.05 e or more.", "A Bader charge is not an oxidation state: in a salt it's usually smaller, and in an alloy it also counts how the atoms share the space.", "Our own script averages the atoms' charges, and gives any maximum of the density on a bond between two like atoms of a non-metal or metalloid to those atoms.", "The remaining notes are on the crystal's structure and ground state.", "r²SCAN can choose the wrong magnetic order, or give one to a crystal that really has none."], "caution": "The crystal's structure or ground state is in some doubt; see the notes after the results.", "values": {"mean_charges_e": {"Ga": 1.31, "Mo": 1.28, "S": -0.8}, "charges_of_unlike_sites_e": {"S1": -0.91, "S2": -0.71, "S3": -0.7, "S4": -0.9}, "mean_basin_volumes_Å3": {"Ga": 12.6, "Mo": 12.8, "S": 21.3}}, "structure": {"cell": {"a": 6.962, "c": 16.763}, "sites": [["Ga", "3a", 0, 0, 0], ["Mo", "3a", 0, 0, 0.4031], ["Mo", "9b", 0.1959, 0.8041, 0.2012], ["S", "3a", 0, 0, 0.1365], ["S", "3a", 0, 0, 0.6323], ["S", "9b", 0.1793, 0.8207, 0.4583], ["S", "9b", 0.1803, 0.8197, 0.9572]], "relaxed_in": "r²SCAN", "starting_structure": "a calculated one from the Materials Project"}, "ground_state": {"method": "r²SCAN", "program": "our DFT code", "energy_above_hull_meV_per_atom": 0, "magnetic_order": "ferromagnetic", "kind_of_order_is_decided_in_this_method": false}, "notes_on_the_results": {"notes": ["The remaining notes are on the crystal's structure and ground state.", "The magnetic order is undecided, since the lowest states are too close to rank with confidence.", "The gap depends on the order: in r²SCAN and on the same k-points, another state, with opposed spins and no net moment, has a gap that is 0.11 eV wider.", "In r²SCAN, a gap as narrow as this crystal's is often half the real one, or less."]}, "run_times": {"this_property": ["Our DFT code, r²SCAN single point with Bader charges (13 atoms, 6×6×6 k-mesh, spin-polarised): 68 s on 4 vCPUs (AMD EPYC)."]}}